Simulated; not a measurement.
{"formula": "CuS2", "space_group": "Pa-3", "property": "band gap", "method": {"name": "HSE06, without phonons or spin–orbit coupling", "program": "dft", "known_error": "In our tests HSE06 closed several narrow gaps, of up to 0.3 eV, and an optical one of 0.75 eV. A zero can also be false where the real crystal has a lower symmetry."}, "notes": ["The calculation keeps the crystal's symmetry, so it could miss a gap that needs orbitals or charges to order, or atoms to pair.", "The remaining notes are on the crystal's structure and ground state.", "The measured crystal that matches it was made under high pressure, and may be only metastable at normal pressure."], "values": {"band_gap_eV": 0.0}, "measured": ["Measured: band gap 0 eV (a metal, no gap).", "Measured: band gap 0 eV (pyrite, a metal, no gap)."], "structure": {"cell": {"a": 5.785}, "sites": [["Cu", "4a", 0, 0, 0], ["S", "8c", 0.3991, 0.3991, 0.3991]], "relaxed_in": "r²SCAN", "starting_structure": "a measured one from the Crystallography Open Database"}, "ground_state": {"method": "r²SCAN", "program": "dft", "energy_above_hull_meV_per_atom": 10, "band_gap_eV": 0.0, "magnetic_order": "none"}, "run_times": {"this_property": ["HSE06 single point with band energies (12 atoms, 5×5×5 k-mesh, bands at 4 k-points): 85 s on 16 vCPUs (AMD EPYC).", "HSE06 single point (12 atoms, 5×5×5 k-mesh): 23 s on 16 vCPUs (AMD EPYC).", "Together these used 29 vCPU-minutes."]}}